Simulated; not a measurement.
{"formula": "Ag2Au6Zn", "space_group": "P4_2/mnm", "property": "Bader charges", "method": {"name": "r²SCAN, with Bader's analysis of the density", "program": "our DFT code", "known_error": "In our tests on over 100 crystals, our DFT code's and VASP's mean charges of an element differed by 0.01 e in the median, and by about 0.3 e at most, in perchlorates, where our DFT code's match a calculation with all the electrons."}, "notes": ["Sites are numbered by element in the order of the structure's list, and are given only where an element's atoms differ by 0.05 e or more.", "A Bader charge is not an oxidation state: in a salt it's usually smaller, and in an alloy it also counts how the atoms share the space.", "Our own script averages the atoms' charges, and gives any maximum of the density on a bond between two like atoms of a non-metal or metalloid to those atoms.", "Electrons between the atoms, as in an electride, count as an atom's unless the density has a maximum there.", "The values leave out spin–orbit coupling."], "structure": {"cell": {"a": 8.724, "c": 4.037}, "sites": [["Ag", "4f", 0.327, 0.327, 0], ["Au", "4g", 0.3476, 0.6524, 0], ["Au", "8i", 0.0035, 0.6713, 0], ["Zn", "2a", 0, 0, 0]], "relaxed_in": "r²SCAN", "starting_structure": "a calculated one from the Alexandria database"}, "values": {"mean_charges_e": {"Ag": 0.23, "Au": -0.19, "Zn": 0.65}, "charges_of_unlike_sites_e": {"Au1": -0.24, "Au2": -0.16}, "mean_basin_volumes_Å3": {"Ag": 15.3, "Au": 18.5, "Zn": 11.8}}, "ground_state": {"method": "r²SCAN", "program": "our DFT code", "energy_above_hull_meV_per_atom": 17, "magnetic_order": "none"}, "run_times": {"this_property": ["Our DFT code, r²SCAN single point with Bader charges (18 atoms, 288 k-points): 84 s on 4 vCPUs (Intel Xeon)."]}}